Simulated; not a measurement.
{"formula": "La7Pt2In2", "space_group": "Imm2", "property": "Bader charges", "method": {"name": "r²SCAN, with Bader's analysis of the density", "program": "our DFT code", "known_error": "In our tests on over 100 crystals, our DFT code's and VASP's mean charges of an element differed by 0.01 e in the median, and by about 0.3 e at most, in perchlorates, where our DFT code's match a calculation with all the electrons."}, "notes": ["Sites are numbered by element in the order of the structure's list, and are given only where an element's atoms differ by 0.05 e or more.", "A Bader charge is not an oxidation state: in a salt it's usually smaller, and in an alloy it also counts how the atoms share the space.", "Our own script averages the atoms' charges, and gives any maximum of the density on a bond between two like atoms of a non-metal or metalloid to those atoms.", "Electrons between the atoms, as in an electride, count as an atom's unless the density has a maximum there.", "The values leave out spin–orbit coupling."], "caution": "The crystal's structure or ground state is in some doubt; see the notes after the results.", "structure": {"cell": {"a": 3.934, "b": 16.63, "c": 10.888}, "sites": [["La", "2a", 0, 0, 0], ["La", "4d", 0, 0.1226, 0.4276], ["La", "4d", 0, 0.3132, 0.6253], ["La", "4d", 0, 0.3537, 0.2828], ["Pt", "4d", 0, 0.2389, 0.9337], ["In", "2a", 0, 0, 0.6762], ["In", "2b", 0, 0.5, 0.7493]], "relaxed_in": "r²SCAN", "starting_structure": "a calculated one from the Alexandria database"}, "values": {"mean_charges_e": {"La": 1.06, "Pt": -2.14, "In": -1.56}, "charges_of_unlike_sites_e": {"La1": 0.79, "La2": 1.26, "La3": 1.0, "La4": 1.05, "In1": -1.52, "In2": -1.6}, "mean_basin_volumes_Å3": {"La": 28.8, "Pt": 35.1, "In": 42.2}}, "ground_state": {"method": "r²SCAN", "program": "our DFT code", "energy_above_hull_meV_per_atom": 80, "magnetic_order": "antiferromagnetic"}, "notes_on_the_results": {"notes": ["The remaining notes are on the crystal's structure and ground state.", "DFT often gives a metal weak moments that the real one lacks, so this one's may not be real."]}, "run_times": {"this_property": ["Our DFT code, r²SCAN single point with Bader charges, 2 runs (11 atoms, 324 k-points, spin-polarised): 9.4 to 16 min each on 16 vCPUs (Intel Xeon)."]}}